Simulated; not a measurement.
{"formula": "Ti2O", "space_group": "Pnnm", "property": "relaxed structure and formation energy", "method": {"name": "r²SCAN", "program": "dft", "known_error": "On oxides and halides in our tests, it missed measured formation enthalpies by 0.07 eV per atom and volumes by 1% on average. Its competing phases and elements may have used any of our builds. Put on one zero, their energies agreed within 0.13 meV per atom in nine of ten, but about one magnetic run in fifty ended in another state."}, "notes": ["A learned potential took the relaxation's first steps, and DFT finished it. No distortion of lower symmetry was looked for, except any that an order of spins or orbitals brings, so the crystal may be unstable against one.", "The hull is built from a list of measured and predicted phases of these elements, in the same method. Most of those were relaxed by a learned potential and then loosely by DFT, which in a few left the potential's cell as it was.", "In our tests the cohesive energies of 22 transition metals missed by 0.4 eV per atom on average, and a compound carries its elements' errors in proportion.", "The states at the Fermi level are averaged over about 0.1 eV.", "A label such as Ti1 counts that element's sites, in the structure's order.", "The formation energy is relative to ω-Ti (lower in r²SCAN than its usual form) and O₂ molecules."], "values": {"formation_energy_eV_per_atom": -1.986, "energy_above_hull_meV_per_atom": 0, "cohesive_energy_eV_per_atom": 6.06, "band_gap_eV": 0.0, "states_at_fermi_level_per_eV_per_atom": 0.36, "unenhanced_sommerfeld_coefficient_mJ_per_K2_per_mol_of_atoms": 0.86, "density_g_per_cm3": 5.12, "volume_Å3_per_atom": 12.07, "magnetic_order": "none", "dimensions_of_bonding": 3, "is_polar": false, "nearest_neighbours_Å": {"Ti–O": 2.1}, "neighbours": {"Ti1": "3 O (1 at 2.10 and 2 at 2.11 Å) and 12 Ti at 2.82 to 3.14 Å", "Ti2": "3 O (1 at 2.10, 1 at 2.11 and 1 at 2.12 Å) and 12 Ti at 2.84 to 3.05 Å", "O1": "6 Ti (2 at 2.10 and 4 at 2.12 Å) [OTi₆ octahedron]", "O2": "6 Ti (2 at 2.10 and 4 at 2.11 Å) [OTi₆ octahedron, angles 86 to 96°]"}, "lowest_mixture_of_other_formulas": [{"formula": "Ti3O", "space_group": "Cmmm", "share_of_atoms": 0.667, "formation_energy_eV_per_atom": -1.531, "structure_is_from": "our own calculations"}, {"formula": "TiO", "space_group": "P-62m", "share_of_atoms": 0.333, "formation_energy_eV_per_atom": -2.804, "structure_is_from": "the Materials Project"}], "energy_above_that_mixture_meV_per_atom": -31}, "measured": ["Measured on Ti2O (hexagonal, P-3m1): density 5 g/cm³ (X-ray density)."], "structure": {"cell": {"a": 4.76, "b": 5.108, "c": 8.936}, "sites": [["Ti", "4g", 0.2712, 0.3246, 0], ["Ti", "8h", 0.2439, 0.3364, 0.3299], ["O", "2a", 0, 0, 0], ["O", "4f", 0, 0.5, 0.1578]], "relaxed_in": "r²SCAN", "before_relaxation": {"source": "a guess, made by putting other elements into another crystal's structure, and relaxing or resizing it with learned potentials", "space_group": "Pnnm", "cell": {"a": 4.738, "b": 5.134, "c": 8.973}, "sites": [["Ti", "4g", 0.2739, 0.3233, 0], ["Ti", "8h", 0.248, 0.3375, 0.3287], ["O", "2a", 0, 0, 0], ["O", "4f", 0, 0.5, 0.16]]}}, "notes_on_the_results": {"notes": ["Through its 3 O, Ti1 shares edges with 3 Ti, and corners with 9 Ti (Ti–O–Ti 88 to 180°). Through its 3 O, Ti2 shares an edge with 1 Ti, and corners with 13 Ti (Ti–O–Ti 86 to 180°).", "The Ti₃O in the mixture lies 6 meV per atom below a measured form, which is in space group P-31c (COD 1529954).", "Another structure of this formula, one from our own calculations in space group Pbcn, lies 1 meV per atom above the crystal, which counts as a tie, and has nearly the same volume.", "Another structure of this formula, one from the Materials Project in space group P-3m1, lies 7 meV per atom above the crystal.", "The relaxed crystal is itself among the listed phases, one built by analogy with a form of Ti₆O₂N.", "No lower state came from starting with parallel spins."]}, "run_times": {"relaxation_and_ground_state": ["The learned potential PET-MAD, first guess at the structure, which DFT may not use (18 atoms): 16 s on 4 vCPUs (AMD EPYC).", "r²SCAN single point, 2 runs (18 atoms): 9 s (150 k-points, light settings) and 17 s (48 k-points, spin-polarised) on 4 vCPUs (AMD EPYC).", "r²SCAN single point, 3 runs (18 atoms): from 10 s (392 k-points) to 13 s (150 k-points, spin-polarised, light settings) on 16 vCPUs (AMD EPYC), summing to 34 s.", "r²SCAN relaxation (18 atoms, 180 k-points, 6 steps): 15 s on 16 vCPUs (AMD EPYC).", "r²SCAN single point with band energies (18 atoms, 192 k-points, bands at 195 k-points): 12 s on 16 vCPUs (AMD EPYC).", "Together these used 19 vCPU-minutes."]}}